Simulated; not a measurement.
{"formula": "GeOF2", "space_group": "Pnna", "property": "Seebeck coefficient against doping and temperature", "of": {"carriers": "holes"}, "method": {"name": "Boltzmann equation at a constant relaxation time, on r²SCAN's bands with spin–orbit coupling and without rVV10", "program": "The DFT code and BoltzTraP2 26.3.1", "known_error": "In our only tests with gaps over 1 eV in r²SCAN, on three oxides and TiCoSb, whose gaps reach 2.2 eV, it fell short of all 14 measured coefficients, typically by a third. Our checks add no k-points between the lines that a note describes, so a value can occasionally be off by several times what they show, above all where many bands cross near an edge, as in a supercell."}, "notes": ["Each mass is that of one parabolic band with as many holes and the same conductivity or Seebeck coefficient.", "While one sign of carrier conducts, the coefficient depends on how the relaxation time changes with energy, and not on its length. The second set of values has scattering in proportion to the density of states, which in doped crystals missed measurements by more, nearly always falling short, and sometimes had the wrong sign.", "Doping only moves the Fermi level in the static crystal's bands, which is crude at 10²¹ per cm³. Phonon drag and polarons are left out, and whether the crystal can be so doped or so heated isn't calculated.", "The remaining notes are on the crystal's structure and ground state.", "The gap of a halide in r²SCAN+rVV10 is typically 25 to 35% too narrow, by our tests."], "caution": "Some of these results are doubtful; see the notes after them.", "values": {"net_doping_per_cm3": [1e+18, 1e+19, 1e+20, 1e+21], "seebeck_coefficient_microvolt_per_K": {"300 K": [844, 646, 447, 249], "600 K": [882, 684, 485, 286], "900 K": [899, 700, 502, 302]}, "seebeck_coefficient_with_scattering_by_density_of_states_microvolt_per_K": {"300 K": [838, 640, 443, 256], "600 K": [930, 731, 533, 336], "900 K": [949, 751, 552, 353]}, "seebeck_coefficient_by_axis_microvolt_per_K": {"a": {"300 K": [838, 640, 441, 243], "600 K": [868, 670, 471, 271], "900 K": [879, 681, 482, 282]}, "b": {"300 K": [848, 649, 451, 252], "600 K": [888, 689, 491, 291], "900 K": [906, 707, 508, 309]}, "c": {"300 K": [742, 544, 346, 145], "600 K": [795, 597, 398, 197], "900 K": [837, 639, 440, 242]}}, "conductivity_over_relaxation_time_1e18_per_ohm_m_s": {"300 K": [0.0029, 0.029, 0.29, 2.8], "600 K": [0.0023, 0.023, 0.23, 2.2], "900 K": [0.002, 0.02, 0.2, 1.9]}, "conductivity_over_relaxation_time_by_axis_1e18_per_ohm_m_s": {"a": {"300 K": [0.0025, 0.025, 0.25, 2.4], "600 K": [0.0018, 0.018, 0.18, 1.8], "900 K": [0.0015, 0.015, 0.15, 1.4]}, "b": {"300 K": [0.0061, 0.061, 0.61, 5.9], "600 K": [0.0049, 0.049, 0.49, 4.8], "900 K": [0.0044, 0.044, 0.44, 4.3]}, "c": {"300 K": [8.7e-05, 0.00086, 0.0084, 0.066], "600 K": [3.1e-05, 0.00031, 0.0031, 0.027], "900 K": [1.9e-05, 0.00019, 0.0019, 0.017]}}, "fermi_level_below_the_valence_band_top_eV": {"300 K": [-0.2, -0.14, -0.08, -0.01], "600 K": [-0.44, -0.32, -0.2, -0.08], "900 K": [-0.69, -0.51, -0.33, -0.15]}, "conductivity_mass_in_electron_masses": {"300 K": [9.7, 9.7, 9.7, 10], "600 K": [12, 12, 12, 13], "900 K": [14, 14, 14, 15]}, "seebeck_mass_in_electron_masses": {"300 K": [15, 15, 15, 15], "600 K": [10, 10, 10, 9.8], "900 K": [7.7, 7.7, 7.7, 7.4]}, "highest_power_factor_over_relaxation_time_1e10_W_per_m_K2_s": {"300 K": 17, "600 K": 18, "900 K": 18}, "doping_at_that_power_factor_per_cm3": {"300 K": 1e+21, "600 K": 1e+21, "900 K": 1e+21}, "seebeck_coefficient_at_that_power_factor_microvolt_per_K": {"300 K": 249, "600 K": 286, "900 K": 302}, "gap_of_these_bands_eV": 4.87}, "structure": {"cell": {"a": 4.256, "b": 4.55, "c": 11.732}, "sites": [["Ge", "4c", 0.25, 0, 0.1655], ["O", "4d", 0.0433, 0.25, 0.25], ["F", "8e", -0.0048, 0.6994, 0.4148]], "relaxed_in": "r²SCAN+rVV10", "starting_structure": "a calculated one from the Alexandria database"}, "ground_state": {"method": "r²SCAN+rVV10", "program": "dft", "energy_above_hull_meV_per_atom": 91, "magnetic_order": "none"}, "notes_on_the_results": {"notes": ["The holes are so heavy that they may hop rather than move in bands, which the calculation assumes.", "The bands have a gap of 4.87 eV, against a gap of 4.87 eV without spin–orbit coupling.", "Within 0.3 eV of their top, the valence bands have maxima at Γ (one valley), at a point near k = (0.5, 0.39, 0.25) (2 valleys, shared by 2 bands, 0.01 eV lower), at the zone-boundary point k = (0, 0, 0.5) (one valley, 0.01 eV lower) and at the zone-boundary point k = (0.5, 0.5, 0) (one valley, shared by 2 bands, 0.07 eV lower). Here k is in the reciprocal axes of the conventional cell. Valleys with a barrier of under 15 meV between them count as one. Where two bands cross, the interpolation can make the crossing look like a valley.", "The sums count the calculated bands' states within 1.2 eV of the band edges, with BoltzTraP2's limit on the Fermi function's argument (fd._FD_XMAX) set to 60. For the second set, our script finds the mean squared velocity at each energy in bins of 0.005 meV, on up to eight randomly shifted k-meshes.", "BoltzTraP2 interpolated the bands from 558 k-points that symmetry leaves distinct, and misses further points near the edges by about 1 meV. The crystal's lattice planes lie up to 11.7 Å apart, so each k-point near a band edge was put on a line of 16 across the zone, at right angles to those planes. As a check, the sums were repeated with lines of half as many, and with a Fourier series that is smoother from one line to the next, each time with other random shifts. That changes the given tables of Seebeck coefficients and conductivities by 3% or less, with a coefficient's size taken as at least 86 μV/K and at most 500.", "The values without an axis are for grains of all orientations side by side. It can conduct under 5% as well along c as it does at best, so the coefficient there is of little use.", "The highest power factor is sought among the dopings of 10¹⁷ to 10²¹ per cm³ that give the coefficient the carriers' own sign, and leave the Fermi level within 0.5 eV of the gap. At 300, 600 and 900 K it is still rising at one of those limits.", "The remaining notes are on the crystal's structure and ground state.", "Another structure of this formula, one from our own calculations in space group P2_1/c, whose strongest bonds, judged by their lengths, form layers, lies 82 meV per atom below the crystal."]}, "run_times": {"this_property": ["r²SCAN single point, 2 runs (16 atoms): 8 s (36 k-points) and 16 s (160 k-points) on 4 vCPUs (AMD EPYC).", "r²SCAN single point with band energies (16 atoms, 36 k-points, bands at 84 k-points): 9 s on 16 vCPUs (AMD EPYC).", "r²SCAN single point with band energies (16 atoms, 36 k-points, bands at 4 k-points): 8 s on 4 vCPUs (AMD EPYC).", "r²SCAN+SOC single point with band energies, 3 runs (16 atoms, 36 k-points): from 10 s (bands at 13 k-points) to 25 s (bands at 90 k-points) on 16 vCPUs, summing to 51 s.", "r²SCAN+SOC single point with band energies, 2 runs (16 atoms, 36 k-points, bands at 222 k-points): 79 s to 1.7 min each on 16 vCPUs (Intel Xeon).", "BoltzTraP2, band interpolation and Boltzmann transport, 3 runs (16 atoms, 10 bands): from 13 s (306 irreducible k-points) to 18 s (558 irreducible k-points) on 4 vCPUs (AMD EPYC), summing to 46 s.", "BoltzTraP2, band interpolation and search for valleys (16 atoms, 10 bands, 120 irreducible k-points): 3 s on 4 vCPUs (AMD EPYC).", "Together these used 70 vCPU-minutes."]}}